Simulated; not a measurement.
{"reaction": "[Hf(OH)₄(H₂O)₂] + C₆H₅NO₂ ⇌ [Hf(C₆H₄NO₂)(OH)₃(H₂O)₂] + H₂O", "what": "Exchange of hydroxide, oxide or water for C₆H₅NO₂, to give Hf(IV) with 1 × picolinate, at a net charge of 0", "ligand": {"name": "picolinate", "as_a_neutral_molecule": "C₆H₅NO₂", "SMILES_without_its_movable_protons,_and_with_its_donors_numbered": "[n:1]1ccccc1C([O-:2])=[O:3]"}, "about": "An equilibrium in water at 25 °C and infinite dilution, of the sort that decides what wet etches, cleans and polishes dissolve and keep in solution. A complex here has one central atom, and is given in its lowest form found, with whatever number of bound waters that has. Ions and ligands are crossed to fill series, so many of these species would really precipitate, polymerise or react further, or form too slowly to be seen, and none of that is considered.", "series": ["Exchange of hydroxide, oxide or water for C₆H₅NO₂, to give M(IV) with 1 × picolinate, at a net charge of 0", "Exchange of hydroxide, oxide or water for L, with a charge of 0, to give Hf(IV) with 1 × L, at a net charge of 0", "Exchange of hydroxide, oxide or water for C₆H₅NO₂, to give Hf(IV) with n × picolinate, at a net charge of 0", "Exchange of hydroxide, oxide or water for C₆H₅NO₂, to give Hf(IV) with 1 × picolinate, at a net charge of q"], "method": {"solvent": "There are two models of the water, both inside a continuum. The fuller one gives each solute 12 explicit outer waters, beyond any that are bound to its centre. The other has no outer waters. The continuum has no hydrogen bonds, and hydrates small or highly charged ions too weakly, so without outer waters a reaction that neutralises charge is often too favourable by many powers of ten.", "structures": "The learned potential OrbMol-v2, with a cheap continuum and corrections from DFT, searched the number of bound waters, the donors, the protons' places, the shape and the conformation. The lowest forms were then relaxed in B3LYP-D4 by PySCF, in C-PCM water with SMD's radii, with def2-SVP on H to F, def2-TZVP on heavier atoms (less the main groups' f functions), and diffuse functions on N, chalcogens and halogens. They were ranked by their free energy in ωB97M-V, the main method, less 8 kJ/mol for each bound water, which is our estimate of its gain from outer waters. The lowest was given outer waters, as were any close second and any likely form with one or two more bound waters, which may last only among outer ones. The lowest of those was then taken, by that method and the potential's vibrations, or by DFT's own where those were in doubt. It's used in every method. The model with no outer waters uses the form from which that cluster was begun, which needn't be its own lowest. Except under its clusters, a species is described below as it is with no outer waters.", "outer_waters": "The learned potential searched about 250 arrangements of the outer waters on that form, and B3LYP-D4 relaxed the whole of the likeliest cluster in which the solute keeps its protons and ligands. Its vibrations are from one-sided differences of DFT's forces, less the potential's estimate of their anharmonic error. A solute X has the chemical potential of X(H₂O)₁₂, less that of (H₂O)₁₂ at a twelfth of the liquid's concentration. One minimum so stands for the liquid's many arrangements. Bound waters may come off as it relaxes, which leaves more than 12 outer ones, and those further ones are subtracted at water's own chemical potential. The solute's conformation isn't searched again among the waters, so it may keep an inner hydrogen bond that they would really open. A free ligand, or an ion with only water's ligands, usually has the mean of two or three independent searches. Any CCSD(T) value with outer waters is ωB97M-V's, plus what CCSD(T) changes in the reaction without them, in which each proton is for this counted as H₃O⁺ less H₂O. There is none if a species has another form among the waters.", "free_energies": "All methods share the terms for nuclear motion: a rigid rotor with B3LYP-D4's unscaled harmonic vibrations, from differences of its forces, with Grimme's free-rotor entropy for modes under about 100 cm⁻¹. Small imaginary wavenumbers, which waters' nearly free turns often give, count as real. The terms include the spin's multiplicity and the symmetry number, which for a complex and its clusters is that of its donors on the nearest ideal polyhedron, halved if it's chiral and its ligand isn't. A linear complex has the whole molecule's, if that is larger. Other forms, conformers and orbital degeneracy aren't counted. Solutes are at 1 mol/L, and water is the pure liquid.", "stand_ins": "So it searched again, with a closed-shell element standing in for the centre, for the outer waters of [Hf(OH)₄(H₂O)₂], and for the outer waters of [Hf(C₆H₄NO₂)(OH)₃(H₂O)₂]. DFT relaxed both results with the real element, and the second was taken if it was clearly lower or a new form.", "energies": "Final energies are single points by PySCF, in the def2-TZVPD basis with density fitting, in SMD's continuum of water at 25 °C, with SMD18's radii for Br and I and at least 2 Å for each metal. Elements past Kr have def2's scalar-relativistic core potentials, and there is no other relativity, no spin–orbit coupling and no counterpoise correction. The second continuum is C-PCM, with 1.2 times the van der Waals radii (1.32 Å for H, and at least 2.4 Å for metals) and no surface tensions. The values in a vacuum are on the same structures. There most ions with two or more negative charges don't bind their last electrons, which only the basis holds in.", "water": "With outer waters, a water molecule's chemical potential is the step from (H₂O)₁₂ to (H₂O)₁₃, by the means of about 16 searches of each. Without them, it's that of one molecule in the continuum, at 55.34 mol/L.", "properties": "Charges, spins and Wiberg's bond orders are of ωB97M-V's orbitals in SMD, in intrinsic atomic orbitals that are built on the free atoms' Hartree–Fock orbitals. The frontier levels are that calculation's too, where the lowest empty one is often a diffuse state, and the dipole is about the centre of mass.", "tests": "Of 464 species that were searched again with twice the starts, 13 came out over 14 kJ/mol lower with outer waters, which is 2.5 powers of ten in a constant, and 13 as much higher. The largest fall was 25 kJ/mol. Of 925 searches of outer waters on ions that had several, 1 ended over 25 kJ/mol above their middle one, or the lower of two. Such a stray is left out, but wouldn't be noticed in a complex with a ligand, which nearly always has only one. In 189 reactions with no outer waters, ωB97M-V/def2-QZVPPD was 2.9 kJ/mol from the main method on average (4.2% of their free energies' mean size). In 189 reactions with no outer waters, ωB97M-V by Psi4 was 0.9 kJ/mol from the main method on average (1.3% of their free energies' mean size).", "runs": "The runs below include those on rival forms, whose warnings needn't apply to the forms that are used."}, "results": [{"model": "with 12 outer waters", "equation": "[Hf(OH)₄(H₂O)₂] + C₆H₅NO₂ ⇌ [Hf(C₆H₄NO₂)(OH)₃(H₂O)₂] + H₂O", "known_error": "We found too few measured constants of this sort to check it. As a rough guide, this is the check of our binding constants. Against 553 binding constants that were measured, or follow from measured constants, ωB97M-V's values with 12 outer waters were 2.5 powers of ten off on average (50% of their mean size), with a mean error of +1.8.", "scatter": "Independent searches of one solute's outer waters scatter by about 6 kJ/mol, which here is a standard deviation of about 1.3 in the value.", "log₁₀ K of exchange": {"ωB97M-V": 5.7, "PBE0-D3(BJ)": 4.3, "r²SCAN-D4": 4.1}, "agreement": "The 3 methods agree in sign, and span 1.6, or 28% of ωB97M-V's value. They share the structures and the model of the water, whose errors aren't in that spread."}, {"model": "with no outer waters", "equation": "[Hf(OH)₄(H₂O)₂] + C₆H₅NO₂ ⇌ [Hf(C₆H₄NO₂)(OH)₃(H₂O)₂] + H₂O", "known_error": "We found too few measured constants of this sort to check it. As a rough guide, this is the check of our binding constants. Against 553 binding constants that were measured, or follow from measured constants, ωB97M-V's values with no outer waters were 9.3 powers of ten off on average (185% of their mean size), with a mean error of +9.3.", "log₁₀ K of exchange": {"ωB97M-V": 6.4, "PBE0-D3(BJ)": 5.1, "r²SCAN-D4": 5.1, "LC-ωPBE-D3(BJ)": 5.6}, "agreement": "The 4 methods agree in sign, and span 1.3, or 20% of ωB97M-V's value. They share the structures and the model of the water, whose errors aren't in that spread.", "in_another_continuum": {"ωB97M-V in C-PCM": 8.6}}], "free_energy's_parts_kJ_per_mol": {"ωB97M-V energy in a vacuum": -218.3, "ωB97M-V SMD solvation": 152.9, "B3LYP-D4 nuclear motion, with spin and symmetry": 28.8, "total with no outer waters": -36.5, "ωB97M-V change to the model with outer waters": 3.8, "total with 12 outer waters": -32.7}, "species": [{"species": "[Hf(OH)₄(H₂O)₂]", "spin": "singlet", "coordination_number": 6, "shape": "distorted octahedral", "opposite_each_other": ["H₂O and OH", "H₂O and OH", "OH and OH"], "bonds_to_the_centre": [{"donor": "OH", "B3LYP-D4_lengths_Å": [2.021, 2.024, 2.038, 2.04], "ωB97M-V_bond_orders": [0.82, 0.81, 0.76, 0.76]}, {"donor": "H₂O", "B3LYP-D4_lengths_Å": [2.356, 2.368], "ωB97M-V_bond_orders": [0.29, 0.28]}], "ωB97M-V_charges_e": {"Hf": 1.69, "H₂O, on average": 0.17, "OH, on average": -0.51}, "most_positive_proton": {"on": "O", "ωB97M-V_charge_e": 0.435, "B3LYP-D4_bond_length_Å": 0.971}, "ωB97M-V_levels_eV": {"highest filled": -10.552, "lowest empty": 0.599}, "ωB97M-V_dipole_D": 15.72, "ωB97M-V_SMD_solvation_energy_kJ_per_mol": -217.2, "B3LYP-D4_zero_point_energy_kJ_per_mol": 253.5, "symmetry_number": 2, "searched": {"relaxations by the learned potential": 264, "constitutions ranked by DFT": 9, "forms that DFT began to relax": 6}, "other_forms": [{"form": "[Hf(OH)₄(H₂O)]", "spin": "singlet", "shape": "trigonal bipyramidal", "donors": {"OH": 4, "H₂O": 1}, "free_energy_above_it_with_no_outer_waters_kJ_per_mol": {"ωB97M-V": 10.7, "PBE0-D3(BJ)": 4.7, "r²SCAN-D4": 11.2, "LC-ωPBE-D3(BJ)": 7.1}}], "its_clusters_with_outer_waters": [{"hydrogen_bonds_given_to_the_outer_waters": 7, "hydrogen_bonds_taken_from_them": 5, "ωB97M-V_charge_on_them_e": 0.03, "B3LYP-D4_bonds_to_the_centre_Å": {"OH": [1.998, 2.036, 2.067, 2.097], "H₂O": [2.283, 2.369]}, "ωB97M-V_chemical_potential_less_that_with_no_outer_waters_kJ_per_mol": -18.2}, {"hydrogen_bonds_given_to_the_outer_waters": 8, "hydrogen_bonds_taken_from_them": 5, "ωB97M-V_charge_on_them_e": 0.0, "B3LYP-D4_bonds_to_the_centre_Å": {"OH": [2.013, 2.021, 2.071, 2.114], "H₂O": [2.293, 2.334]}, "ωB97M-V_chemical_potential_less_that_with_no_outer_waters_kJ_per_mol": -17.4}, {"hydrogen_bonds_given_to_the_outer_waters": 6, "hydrogen_bonds_taken_from_them": 4, "ωB97M-V_charge_on_them_e": 0.13, "B3LYP-D4_bonds_to_the_centre_Å": {"OH": [2.0, 2.057, 2.061, 2.087], "H₂O": [2.28, 2.326]}, "ωB97M-V_chemical_potential_less_that_with_no_outer_waters_kJ_per_mol": -18.5}]}, {"species": "C₆H₅NO₂", "spin": "singlet", "the_ligands'_movable_protons_are_on": {"ring N": 1}, "most_positive_proton": {"on": "N", "ωB97M-V_charge_e": 0.381, "B3LYP-D4_bond_length_Å": 1.028}, "ωB97M-V_most_negative_donor's_charge_e": -0.73, "ωB97M-V_levels_eV": {"highest filled": -10.221, "lowest empty": -0.222}, "ωB97M-V_dipole_D": 16.2, "ωB97M-V_SMD_solvation_energy_kJ_per_mol": -129.1, "B3LYP-D4_zero_point_energy_kJ_per_mol": 273.9, "symmetry_number": 1, "searched": {"relaxations by the learned potential": 352, "constitutions ranked by DFT": 4, "forms that DFT began to relax": 4}, "its_clusters_with_outer_waters": [{"hydrogen_bonds_given_to_the_outer_waters": 1, "hydrogen_bonds_taken_from_them": 3, "ωB97M-V_charge_on_them_e": -0.12, "ωB97M-V_chemical_potential_less_that_with_no_outer_waters_kJ_per_mol": 2.3}, {"hydrogen_bonds_given_to_the_outer_waters": 1, "hydrogen_bonds_taken_from_them": 4, "ωB97M-V_charge_on_them_e": -0.17, "ωB97M-V_chemical_potential_less_that_with_no_outer_waters_kJ_per_mol": 5.0}, {"hydrogen_bonds_given_to_the_outer_waters": 1, "hydrogen_bonds_taken_from_them": 3, "ωB97M-V_charge_on_them_e": -0.11, "ωB97M-V_chemical_potential_less_that_with_no_outer_waters_kJ_per_mol": -0.5}]}, {"species": "[Hf(C₆H₄NO₂)(OH)₃(H₂O)₂]", "spin": "singlet", "coordination_number": 7, "shape": "capped octahedral", "opposite_each_other": ["H₂O and OH"], "bonds_to_the_centre": [{"donor": "carboxyl O of C₆H₄NO₂", "B3LYP-D4_lengths_Å": [2.205], "ωB97M-V_bond_orders": [0.44]}, {"donor": "ring N of C₆H₄NO₂", "B3LYP-D4_lengths_Å": [2.422], "ωB97M-V_bond_orders": [0.32]}, {"donor": "OH", "B3LYP-D4_lengths_Å": [2.036, 2.045, 2.045], "ωB97M-V_bond_orders": [0.78, 0.74, 0.77]}, {"donor": "H₂O", "B3LYP-D4_lengths_Å": [2.356, 2.368], "ωB97M-V_bond_orders": [0.29, 0.3]}], "ωB97M-V_charges_e": {"Hf": 1.7, "C₆H₄NO₂": -0.51, "H₂O, on average": 0.18, "OH, on average": -0.51}, "most_positive_proton": {"on": "O", "ωB97M-V_charge_e": 0.435, "B3LYP-D4_bond_length_Å": 0.971}, "ωB97M-V_levels_eV": {"highest filled": -9.977, "lowest empty": 0.186}, "ωB97M-V_dipole_D": 9.01, "ωB97M-V_SMD_solvation_energy_kJ_per_mol": -162.5, "B3LYP-D4_zero_point_energy_kJ_per_mol": 472.3, "symmetry_number": 0.5, "searched": {"relaxations by the learned potential": 220, "constitutions ranked by DFT": 32, "forms that DFT began to relax": 9}, "other_forms": [{"form": "[Hf(C₆H₄NO₂)(OH)₃(H₂O)]", "spin": "singlet", "shape": "octahedral", "donors": {"ring N of C₆H₄NO₂": 1, "carboxyl O of C₆H₄NO₂": 1, "OH": 3, "H₂O": 1}, "free_energy_above_it_with_no_outer_waters_kJ_per_mol": {"ωB97M-V": -17.4, "PBE0-D3(BJ)": -24.9, "r²SCAN-D4": -16.8, "LC-ωPBE-D3(BJ)": -24.5}}], "B3LYP-D4_harmonic_wavenumbers_cm⁻¹": "49 53 69 84 107 113 134 140 148 155 163 184 191 200 219 221 234 249 266 278 284 293 296 353 432 434 450 462 488 491 541 544 559 575 581 599 603 653 712 718 779 852 864 936 1012 1043 1048 1063 1107 1149 1199 1292 1336 1393 1469 1503 1561 1573 1628 1649 1668 3205 3219 3229 3231 3746 3750 3822 3828 3829 3830 3831", "B3LYP-D4_atoms_Å": "Hf 0.000 0.000 0.000; N -0.702 -1.793 -1.468; C -0.143 -2.084 -2.649; C -0.566 -3.168 -3.422; C -1.604 -3.970 -2.949; C -2.185 -3.664 -1.716; C -1.701 -2.568 -1.006; C -2.252 -2.164 0.341; O -1.675 -1.143 0.868; O -3.182 -2.794 0.859; H 0.660 -1.425 -2.982; H -0.082 -3.370 -4.379; H -1.958 -4.824 -3.531; H -2.998 -4.260 -1.302; O -1.951 0.825 -1.031; O 1.972 1.172 0.591; O 0.722 0.691 -1.785; O 1.218 -1.461 0.727; O -0.477 1.336 1.474; H 1.348 1.427 -1.769; H 0.890 -2.368 0.796; H -1.815 1.645 -1.532; H -1.381 1.330 1.816; H 2.054 1.299 1.550; H 2.796 0.739 0.312; H -2.711 0.987 -0.449", "forms_compared_with_outer_waters": {"about": "Each is from its own search, and as DFT left it. Their free energies are by ωB97M-V and the learned potential's vibrations, and are unsure by about 10 kJ/mol. ", "forms": [{"form": "[Hf(C₆H₄NO₂)(OH)₃(H₂O)₂]", "spin": "singlet", "shape": "capped octahedral", "donors": {"ring N of C₆H₄NO₂": 1, "carboxyl O of C₆H₄NO₂": 1, "H₂O": 2, "OH": 3}, "free_energy_kJ_per_mol": 0}, {"form": "[Hf(C₆H₄NO₂)(OH)₃(H₂O)]", "spin": "singlet", "shape": "octahedral", "donors": {"ring N of C₆H₄NO₂": 1, "carboxyl O of C₆H₄NO₂": 1, "OH": 3, "H₂O": 1}, "free_energy_kJ_per_mol": 4}]}, "its_clusters_with_outer_waters": [{"hydrogen_bonds_given_to_the_outer_waters": 6, "hydrogen_bonds_taken_from_them": 7, "ωB97M-V_charge_on_them_e": -0.14, "B3LYP-D4_bonds_to_the_centre_Å": {"carboxyl O of C₆H₄NO₂": [2.225], "ring N of C₆H₄NO₂": [2.408], "OH": [2.047, 2.065, 2.086], "H₂O": [2.3, 2.305]}, "ωB97M-V_chemical_potential_less_that_with_no_outer_waters_kJ_per_mol": -21.0}], "the_first_cluster's_B3LYP-D4_atoms_Å": "Hf 0.000 0.000 0.000; N -1.117 -1.627 -1.380; C -0.879 -1.804 -2.685; C -1.520 -2.800 -3.426; C -2.443 -3.628 -2.789; C -2.693 -3.438 -1.427; C -2.001 -2.431 -0.761; C -2.169 -2.167 0.710; O -1.371 -1.285 1.192; O -3.021 -2.774 1.377; H -0.160 -1.125 -3.144; H -1.292 -2.913 -4.487; H -2.963 -4.412 -3.343; H -3.404 -4.059 -0.882; O -2.115 0.901 -0.176; O 2.049 1.044 -0.009; O 0.071 0.976 -1.818; O 1.297 -1.568 0.222; O -0.016 1.091 1.778; H 0.968 1.243 -2.065; H 0.963 -2.438 0.530; H -2.122 1.761 -0.672; H -0.898 1.191 2.186; H 2.046 1.942 0.387; H 2.958 0.664 0.110; H -2.517 1.068 0.713; O -1.666 3.045 -1.767; H -0.937 2.394 -1.933; H -1.252 3.743 -1.206; O 3.314 -4.208 2.341; H 3.408 -4.496 3.261; H 3.359 -3.220 2.372; O 3.224 -1.481 2.114; H 2.790 -0.950 2.819; H 2.525 -1.503 1.403; O -2.817 1.236 2.421; H -3.351 1.976 2.744; H -3.200 0.418 2.832; O 1.517 -0.001 3.705; H 0.974 0.471 3.013; H 1.632 0.625 4.435; O 4.532 0.022 0.307; H 4.267 -0.513 1.098; H 5.211 0.644 0.609; O 0.612 -3.952 1.589; H 0.305 -3.403 2.345; H 1.540 -4.173 1.829; O 1.275 3.347 1.308; H 0.724 2.575 1.629; H 1.732 3.700 2.086; O -0.297 -2.157 3.603; H -0.806 -1.761 2.864; H 0.390 -1.480 3.786; O -3.728 -1.110 3.476; H -4.691 -1.167 3.563; H -3.493 -1.772 2.780; O 3.294 -1.762 -1.645; H 3.938 -1.178 -1.208; H 2.528 -1.741 -1.020; O -0.421 4.941 -0.144; H 0.189 4.417 0.431; H -1.043 5.362 0.469"}], "run_times": ["a search by a learned potential (OrbMol-v2, with a cheap continuum), with single points by B3LYP-D4 in C-PCM water in PySCF, 3 runs (3 to 18 atoms): 18 to 164 s each on 8 vCPUs (AMD EPYC).", "relaxation of the likeliest forms by B3LYP-D4 in C-PCM water, in PySCF (18 atoms): 314 s on 8 vCPUs (AMD EPYC).", "a search by a learned potential (OrbMol-v2, with a cheap continuum), with single points and forces by B3LYP-D4 in C-PCM water in PySCF, 2 runs (14 to 21 atoms): 185 to 214 s each on 8 vCPUs (AMD EPYC).", "relaxation of the likeliest forms by B3LYP-D4 in C-PCM water, in PySCF, 3 runs (3 to 14 atoms): 17 to 112 s each on 4 vCPUs (AMD EPYC).", "vibrations by B3LYP-D4 in C-PCM water, in PySCF, 3 runs (3 to 14 atoms): 5 to 464 s each on 4 vCPUs (AMD EPYC, Intel Xeon).", "def2-TZVPD single points in PySCF, in four functionals in SMD water, and in ωB97M-V also in C-PCM and a vacuum, 8 runs (3 to 23 atoms): 11 to 1,261 s each on 4 vCPUs (AMD EPYC, Intel Xeon).", "vibrations by B3LYP-D4 in C-PCM water, in PySCF, 3 runs (15 to 26 atoms): 211 to 958 s each on 16 vCPUs (AMD EPYC).", "a search for forms with more bound waters by a learned potential (OrbMol-v2, with a cheap continuum), with single points by B3LYP-D4 in C-PCM water in PySCF, 2 runs (21 to 29 atoms): 96 to 125 s each on 8 vCPUs (AMD EPYC, Intel Xeon).", "a search of outer waters by a learned potential (OrbMol-v2, with a cheap continuum), 8 runs (50 to 62 atoms): 575 to 2,009 s each on 32 vCPUs (AMD EPYC, Intel Xeon).", "relaxation with outer waters by B3LYP-D4 in C-PCM water, in PySCF, 11 runs (50 to 59 atoms): 637 to 1,476 s each on 16 vCPUs (AMD EPYC, Intel Xeon).", "a search of outer waters by a learned potential (OrbMol-v2, with a cheap continuum), with a closed-shell stand-in for the centre, 5 runs (51 to 62 atoms): 645 to 1,897 s each on 32 vCPUs (AMD EPYC, Intel Xeon).", "vibrations with outer waters by B3LYP-D4 in C-PCM water, in PySCF, 16 runs (50 to 62 atoms): 1,155 to 6,353 s each on 32 vCPUs (AMD EPYC, Intel Xeon).", "def2-TZVPD single points in PySCF, in three functionals in SMD water, 6 runs (50 to 51 atoms): 861 to 1,152 s each on 16 vCPUs (AMD EPYC, Intel Xeon).", "a search by a learned potential (OrbMol-v2, with a cheap continuum), with single points and forces by B3LYP-D4 in C-PCM water in PySCF (32 atoms): 1,049 s on 16 vCPUs (AMD EPYC).", "relaxation of the likeliest forms by B3LYP-D4 in C-PCM water, in PySCF (29 atoms): 871 s on 16 vCPUs (Intel Xeon).", "def2-TZVPD single points in PySCF, in four functionals in SMD water, and in ωB97M-V also in C-PCM and a vacuum, 2 runs (26 atoms): 879 to 915 s each on 8 vCPUs (Intel Xeon).", "def2-TZVPD single points in PySCF, in three functionals in SMD water, 2 runs (59 to 62 atoms): 1,444 to 1,662 s each on 32 vCPUs (AMD EPYC).", "relaxation with outer waters by B3LYP-D4 in C-PCM water, in PySCF, 2 runs (62 atoms): 796 to 1,172 s each on 32 vCPUs (AMD EPYC)."]}